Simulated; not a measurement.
{"material": "Pm-3m LuMg(110) on Im-3m Mo(110)", "family": "joints between two conductors", "design": {"substrate": "Mo", "film": "LuMg", "fit": 1}, "method": "One abrupt interface between two stoichiometric slabs in vacuum, at 0 K, with the film strained to the substrate. Indices are on the axes of each space group's standard setting. Each crystal was relaxed beforehand in r²SCAN+rVV10 in VASP. The learned potential PET-MAD ranked its faces and endings, and with D3 chose the arrangement, and but for magnetic metals and some other magnets set the film's thinning and inner displacements and each slab's far face, which DFT holds as they are. r²SCAN+rVV10 in our DFT code (PAW, 480 eV, dipole correction) relaxed up to 6 Å on each side of the interface, and the same atoms of each slab alone, for up to three pairs of endings. The values are those of the pair with the highest work of separation less the cost of its two cuts, which is the potential's less what the bare slabs gain in DFT.", "check_against_measurements": {"summary": "The works were compared with published values for 30 pairs. The 6 pairs of solid elements, whose values rest on estimated surface energies, were 0.27 J/m² off (root mean square), but the 24 of a metal on a carbide, nitride or boride, mostly measured as liquid drops and then raised by 28% (the median by which the solid metals' calculated surface energies exceed their liquids' measured surface tensions), were 1.3 J/m² too high on average, and their differences hardly beat predicting none (1.15 against 1.26 J/m²). The work functions of 41 faces, nearly all of elements, were 0.31 eV off, and 0.11 eV too low on average. Works between other compounds, and the distance, are unchecked. About a fifth of the library was added after this comparison: most of its magnets, ordered alloys and semimetals, every crystal of over 24 atoms, and those with Pr, Nd or a noble gas.", "properties": {"work of separation": {"bar": "missed, with an error in a change of 1.18 J/m², against a bar of 0.45 and 1.44 for predicting no change", "least_change_taken_as_resolved": "1.45 J/m²"}, "contact potential": {"bar": "missed, with an error in a change of 0.41 eV, against a bar of 0.30 and 0.82 for predicting no change", "least_change_taken_as_resolved": "0.45 eV"}}}, "warnings": ["The 4f electrons of Lu are held in the core, as for a trivalent atom, by pslibrary's PAW files with an added f projector that was set by agreement with VASP.", "Nothing tests how far the two crystals would react in time, or whether this interface could be grown. Other faces, endings or oxygen contents can give very different values."], "caution": "Some of these results are doubtful; see the notes after them.", "substrate": {"formula": "Mo", "space_group": "Im-3m", "lattice_lengths_A": [3.149, 3.149, 3.149], "face": "(110)", "cells_in_the_ending": 1, "outer_planes_before_relaxing": "Mo, Mo at 2.2 Å", "bare_work_function_eV": 4.65}, "film": {"formula": "LuMg", "space_group": "Pm-3m", "lattice_lengths_A": [3.71, 3.71, 3.71], "face": "(110)", "cells_in_the_ending": 1, "outer_planes_before_relaxing": "LuMg, LuMg at 2.6 Å", "on_the_relaxed_bare_face": "each element's outermost atom lies at a depth of 0.0 Å for Mg and 0.4 Å for Lu", "note": "The lattice lengths are the unstrained crystal's, and the bare levels the strained film's.", "bare_work_function_eV": 3.93}, "fit": "4 cells of LuMg(110) on 11 of Mo(110), with [1-10] along [1-13], in 77.1 Å² and 106 atoms; the film is strained by −0.5% and −0.5% in the plane and +0.3% along its normal", "values": {"work_of_separation_J_per_m2": 3.39, "shortest_distance_across_A": 2.79, "contact_potential_eV": -0.72}, "standard_errors": {}, "definitions": {"work_of_separation_J_per_m2": "The energy to part the interface into two relaxed slabs, with the film still strained.", "shortest_distance_across_A": "The shortest distance between an atom of the substrate and one of the film.", "contact_potential_eV": "The film's work function less the substrate's, on the bare faces that join."}, "search": ["the learned potential PET-MAD, with D3's dispersion, relaxed 32 placings, and has a work of separation of 3.64 J/m² for this one", "LuMg ends, before relaxing and in one cell of its face, in LuMg, LuMg at 2.6 Å"], "other_endings": [], "bonding": "shortest distance across 2.79 Å (Mg–Mo, the film's atom first); contacts within 1.17 times their covalent radii and 0.7 Å of both atoms' shortest: Mg–Mo 15.6 per nm² at 2.79–3.23 Å, Lu–Mo 18.2 per nm² at 2.81–3.54 Å", "structure": {"cell_A": [[0.909, 5.142, 0.0], [-14.544, 2.571, 0.0], [0.0, 0.0, 38.4]], "symbols": "Mo Mo Mo Mo Mo Mo Mo Mo Mo Mo Mo Mo Mo Mo Mo Mo Mo Mo Mo Mo Mo Mo Mo Mo Mo Mo Mo Mo Mo Mo Mo Mo Mo Mo Mo Mo Mo Mo Mo Mo Mo Mo Mo Mo Mo Mo Mo Mo Mo Mo Mo Mo Mo Mo Mo Mo Mo Mo Mo Mo Mo Mo Mo Mo Mo Mo Lu Mg Lu Mg Lu Mg Lu Mg Lu Mg Lu Mg Lu Mg Lu Mg Lu Mg Lu Mg Lu Mg Lu Mg Lu Mg Lu Mg Lu Mg Lu Mg Lu Mg Lu Mg Lu Mg Lu Mg", "substrate_atoms": 66, "positions_from_the_learned_potential_A": [[-10.91, 3.86, 7.2], [-11.82, 2.57, 9.32], [-10.91, 3.86, 11.55], [-11.82, 2.59, 13.77], [-10.91, 3.89, 15.99], [-11.68, 2.75, 18.22], [-11.82, 6.43, 7.2], [-12.73, 5.14, 9.32], [-11.82, 6.43, 11.55], [-12.73, 5.15, 13.78], [-11.82, 6.46, 16.04], [-12.6, 5.27, 18.21], [-8.18, 3.86, 7.2], [-9.09, 2.57, 9.32], [-8.18, 3.86, 11.55], [-9.09, 2.59, 13.75], [-8.18, 3.87, 15.96], [-9.0, 2.77, 18.15], [-9.09, 6.43, 7.2], [-10.0, 5.14, 9.32], [-9.09, 6.43, 11.55], [-10.01, 5.16, 13.76], [-9.1, 6.45, 15.98], [-9.84, 5.35, 18.18], [-5.45, 3.86, 7.2], [-6.36, 2.57, 9.32], [-5.45, 3.86, 11.55], [-6.36, 2.56, 13.75], [-5.45, 3.84, 15.96], [-6.42, 2.48, 18.15], [-7.27, 1.29, 7.2], [-7.27, 5.14, 9.32], [-7.27, 1.29, 11.55], [-7.27, 5.15, 13.74], [-6.37, 6.43, 15.97], [-7.22, 5.23, 18.14], [-2.73, 3.86, 7.2], [-3.64, 2.57, 9.32], [-2.73, 3.86, 11.55], [-3.63, 2.55, 13.76], [-2.73, 3.83, 15.99], [-3.79, 2.37, 18.19], [-4.55, 1.29, 7.2], [-4.54, 5.14, 9.32], [-4.54, 1.29, 11.55], [-4.54, 5.13, 13.74], [-4.54, 1.26, 15.98], [-4.63, 4.94, 18.15], [-13.64, 3.86, 7.2], [0.91, 5.14, 9.32], [-13.63, 3.86, 11.55], [0.91, 5.14, 13.8], [-13.64, 3.86, 16.05], [-14.54, 2.57, 18.3], [-0.0, 3.86, 7.2], [-0.91, 2.57, 9.32], [0.0, 3.86, 11.55], [-0.91, 2.56, 13.78], [0.0, 3.85, 16.04], [-1.03, 2.45, 18.21], [-1.82, 1.29, 7.2], [-1.82, 5.14, 9.32], [-1.82, 1.29, 11.55], [-1.81, 5.13, 13.77], [-1.82, 1.25, 16.04], [-1.95, 4.97, 18.22], [-10.45, 4.52, 30.96], [-12.72, 2.27, 31.2], [-10.91, 1.95, 28.58], [-12.27, 4.84, 28.44], [-10.45, 4.51, 25.91], [-12.72, 2.26, 25.91], [-10.0, 7.06, 23.34], [-12.27, 4.83, 23.34], [-10.54, 4.35, 20.71], [-11.87, 7.24, 20.68], [-14.08, 5.16, 30.96], [-1.81, 0.34, 31.2], [0.0, 0.02, 28.58], [-1.36, 2.91, 28.44], [0.46, 2.59, 25.91], [-1.82, 0.34, 25.91], [0.0, 0.01, 23.33], [-1.35, 2.9, 23.34], [-14.09, 5.15, 20.68], [-1.76, 0.5, 20.67], [-3.18, 3.23, 30.96], [-5.45, 0.98, 31.2], [-3.63, 0.66, 28.58], [-5.0, 3.55, 28.44], [-3.18, 3.23, 25.91], [-5.45, 0.98, 25.91], [-3.63, 0.67, 23.34], [-4.99, 3.55, 23.32], [-3.09, 3.38, 20.71], [-5.31, 1.08, 20.6], [-6.81, 3.87, 30.96], [-9.08, 1.62, 31.2], [-7.27, 1.3, 28.58], [-8.63, 4.19, 28.44], [-6.82, 3.87, 25.91], [-9.09, 1.62, 25.91], [-7.27, 1.3, 23.28], [-8.63, 4.18, 23.31], [-6.8, 3.87, 20.66], [-8.31, 6.64, 20.6]], "relaxed_positions_A": [[-10.91, 3.86, 7.2], [-11.82, 2.57, 9.32], [-10.91, 3.86, 11.55], [-11.83, 2.59, 13.78], [-10.91, 3.9, 16.0], [-11.71, 2.73, 18.2], [-11.82, 6.43, 7.2], [-12.73, 5.14, 9.32], [-11.82, 6.43, 11.55], [-12.73, 5.15, 13.79], [-11.81, 6.48, 16.03], [-12.6, 5.26, 18.21], [-8.18, 3.86, 7.2], [-9.09, 2.57, 9.32], [-8.18, 3.86, 11.55], [-9.09, 2.59, 13.76], [-8.17, 3.88, 15.96], [-9.02, 2.74, 18.15], [-9.09, 6.43, 7.2], [-10.0, 5.14, 9.32], [-9.09, 6.43, 11.55], [-10.0, 5.16, 13.77], [-9.09, 6.47, 15.98], [-9.87, 5.32, 18.17], [-5.45, 3.86, 7.2], [-6.36, 2.57, 9.32], [-5.45, 3.86, 11.55], [-6.36, 2.56, 13.75], [-5.46, 3.83, 15.95], [-6.41, 2.48, 18.13], [-7.27, 1.29, 7.2], [-7.27, 5.14, 9.32], [-7.27, 1.29, 11.55], [-7.27, 5.15, 13.75], [-6.36, 6.43, 15.96], [-7.23, 5.23, 18.13], [-2.73, 3.86, 7.2], [-3.64, 2.57, 9.32], [-2.73, 3.86, 11.55], [-3.63, 2.55, 13.77], [-2.73, 3.81, 16.0], [-3.76, 2.39, 18.17], [-4.55, 1.29, 7.2], [-4.54, 5.14, 9.32], [-4.54, 1.29, 11.55], [-4.54, 5.12, 13.76], [-4.54, 1.25, 15.98], [-4.61, 4.97, 18.15], [-13.64, 3.86, 7.2], [0.91, 5.14, 9.32], [-13.63, 3.86, 11.55], [0.91, 5.14, 13.8], [-13.65, 3.86, 16.03], [-14.54, 2.57, 18.29], [-0.0, 3.86, 7.2], [-0.91, 2.57, 9.32], [0.0, 3.86, 11.55], [-0.91, 2.56, 13.79], [0.01, 3.85, 16.03], [-1.03, 2.46, 18.21], [-1.82, 1.29, 7.2], [-1.82, 5.14, 9.32], [-1.82, 1.29, 11.55], [-1.81, 5.13, 13.78], [-1.82, 1.24, 16.03], [-1.92, 4.99, 18.2], [-10.45, 4.51, 31.02], [-12.72, 2.26, 31.25], [-10.9, 1.94, 28.64], [-12.27, 4.83, 28.5], [-10.45, 4.51, 25.97], [-12.72, 2.26, 25.97], [-10.01, 7.06, 23.37], [-12.28, 4.83, 23.35], [-10.57, 4.29, 20.69], [-11.89, 7.21, 20.69], [-14.08, 5.15, 31.02], [-1.81, 0.33, 31.25], [0.0, 0.01, 28.64], [-1.36, 2.9, 28.5], [0.46, 2.58, 25.97], [-1.81, 0.33, 25.97], [0.0, 0.01, 23.35], [-1.35, 2.9, 23.36], [-14.09, 5.15, 20.68], [-1.74, 0.52, 20.69], [-3.17, 3.22, 31.02], [-5.45, 0.98, 31.25], [-3.63, 0.65, 28.64], [-4.99, 3.55, 28.5], [-3.18, 3.22, 25.97], [-5.45, 0.97, 25.97], [-3.62, 0.68, 23.37], [-4.99, 3.55, 23.33], [-3.06, 3.43, 20.69], [-5.3, 1.12, 20.62], [-6.81, 3.87, 31.02], [-9.08, 1.62, 31.25], [-7.27, 1.3, 28.64], [-8.63, 4.19, 28.5], [-6.81, 3.87, 25.97], [-9.09, 1.62, 25.97], [-7.27, 1.29, 23.32], [-8.64, 4.18, 23.32], [-6.81, 3.86, 20.64], [-8.33, 6.6, 20.62]], "largest_force_eV_per_A": 0.045}, "notes_on_the_results": {"known_limit": "Where our DFT code holds a lanthanide's 4f shell in the core, it uses pslibrary's PAW files with an added f projector. That projector was set by agreement with VASP, so a repeat in VASP isn't wholly independent. "}, "run_times": ["structure search with the learned potential PET-MAD and D3 (106 atoms): 78 s on 16 vCPUs (Intel Xeon).", "r²SCAN+rVV10 relaxation of a slab in our DFT code, 2 runs (40 to 106 atoms): 228 to 2,061 s each on 16 vCPUs (Intel Xeon).", "r²SCAN+rVV10 single point of a slab in our DFT code, 2 runs (40 to 106 atoms): 74 to 937 s each on 16 vCPUs (Intel Xeon).", "r²SCAN+rVV10 relaxation of a slab in our DFT code (66 atoms): 40 s on 16 vCPUs (AMD EPYC).", "r²SCAN+rVV10 single point of a slab in our DFT code (66 atoms): 18 s on 16 vCPUs (AMD EPYC)."]}